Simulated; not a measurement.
{"formula": "Co2(PO4)F", "space_group": "C2/c", "property": "refractive index and optical absorption", "method": {"name": "r²SCAN+U by independent particles, moved to HSE06's gap, without excitons, local fields, phonons or spin–orbit coupling", "program": "dft", "known_error": "We have no test on magnets, and in our tests on 54 other crystals with direct gaps over 1.2 eV, it missed the refractive index measured below the gap by 3% on average."}, "notes": ["In a magnet one shift for all transitions is crude, and those within an ion's own shell, which colour many such crystals, are missing.", "The onsets share the error of HSE06's gap. In our tests on 44 magnetic insulators of 3d metals, HSE06 missed the measured gap, mostly an edge of absorption, by 0.7 eV on average, and was usually too wide.", "Coordinates of k are in the reciprocal axes of the conventional cell.", "The remaining notes are on the crystal's structure and ground state.", "In our tests on oxides, the gap in r²SCAN with a U missed measured ones by 0.5 eV on average, and was about as often too wide as too narrow.", "r²SCAN+U can choose the wrong magnetic order, or give one to a crystal that really has none."], "values": {"refractive_index_at_long_wavelengths": 1.71, "electronic_permittivity": 2.91, "refractive_index_at_589_nm": 1.72, "refractive_index_at_589_nm_by_polarisation": {"along b": 1.72, "at 10° from a": 1.72, "at 19° from c": 1.73}, "birefringence_at_long_wavelengths": 0.009, "birefringence_at_589_nm": 0.01, "abbe_number": 55, "onset_of_direct_absorption_at_1_per_μm_eV": 4.99, "onset_above_band_gap_eV": 0.09, "onset_of_direct_absorption_at_10_per_μm_eV": 6.2, "direct_absorption_at_589_nm_per_μm": 0, "efficiency_of_an_ideal_solar_cell_0.5_μm_thick_by_direct_absorption_percent": 0.0}, "structure": {"cell": {"a": 13.042, "b": 6.408, "c": 9.776, "beta": 119.23}, "sites": [["Co", "8f", 0.0577, 0.2204, 0.0039], ["Co", "8f", 0.1547, 0.3987, 0.356], ["P", "8f", 0.1759, 0.0979, 0.8085], ["O", "8f", 0.0802, 0.0406, 0.6414], ["O", "8f", 0.1321, 0.2857, 0.8649], ["O", "8f", 0.1952, 0.0847, 0.421], ["O", "8f", 0.2109, 0.3449, 0.1941], ["F", "8f", 0.0094, 0.3937, 0.3874]], "relaxed_in": "r²SCAN+U (U = 2.3 eV on Co)", "starting_structure": "a calculated one from the Materials Project"}, "ground_state": {"method": "r²SCAN+U", "program": "dft", "energy_above_hull_meV_per_atom": 0, "magnetic_order": "antiferromagnetic"}, "notes_on_the_results": {"notes": ["Every transition is moved up by 1.17 eV, which makes the least direct gap 4.90 eV, as in HSE06. That is also its band gap, to within 0.02 eV.", "The transition across r²SCAN+U's least direct gap, at a point near k = (0.04, 0.02, 0.05), is forbidden or nearly so: its Kane energy 2|p|²/m is under 0.01 eV. The first transition at that point whose mean Kane energy is 1 eV or more lies 2.95 eV higher.", "Some polarisation reaches 1 per μm at 4.96 eV, and at 5.06 eV all of them do, a spread of 0.10 eV. The first polarisation lies at 40° from a and the last along b, 90° apart."]}, "run_times": {"this_property": ["HSE06 single point with band energies (32 atoms, 18 k-points, bands at 6 k-points, spin-polarised): 2.2 min on 16 vCPUs (AMD EPYC).", "r²SCAN+U single point with independent-particle optics, 2 runs (32 atoms, 120 k-points, spin-polarised): 4.9 min (1 k-point for the optics, 91 empty bands) and 37 min (123 empty bands) on 16 vCPUs (AMD EPYC).", "Together these used 12 vCPU-hours."]}}